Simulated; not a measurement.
{"formula": "Mg5ZnO6", "space_group": "C2/m", "property": "band gap under pressure", "method": {"name": "r²SCAN, from cells of slightly less and more volume with the shape and atoms relaxed, at 0 K", "program": "dft", "known_error": "In our tests of r²SCAN on nine mostly stiff crystals without moments, the gap's dE/d ln V was on average 1.0 eV from the measured one and its dE/dP 7 meV per GPa, though a soft crystal's error per GPa can be many times that."}, "notes": ["The remaining notes are on the crystal's structure and ground state.", "The gap in r²SCAN is typically 20 to 30% too narrow, by our tests."], "values": {"gap_slope_with_pressure_meV_per_GPa": 46.3, "gap_slope_with_log_volume_eV": -7.91, "least_direct_gap_slope_with_log_volume_eV": -8.24, "hydrostatic_bulk_modulus_GPa": 171}, "structure": {"cell": {"a": 5.164, "b": 8.94, "c": 5.163, "beta": 109.51}, "sites": [["Mg", "2a", 0, 0, 0], ["Mg", "4g", 0, 0.3346, 0], ["Mg", "4h", 0, 0.1669, 0.5], ["Zn", "2d", 0, 0.5, 0.5], ["O", "4i", 0.2467, 0, 0.7535], ["O", "8j", 0.2472, 0.1687, 0.2479]], "relaxed_in": "r²SCAN", "starting_structure": "a calculated one from the Alexandria database"}, "ground_state": {"method": "r²SCAN", "program": "dft", "energy_above_hull_meV_per_atom": 15, "band_gap_eV": 4.46, "magnetic_order": "none"}, "notes_on_the_results": {"notes": ["With 2% less and more volume (steps of 0.02 in ln V), and the shape and atoms relaxed, the pressure changes by +3.55 and −3.27 GPa, which is a bulk modulus of 171 GPa. Each 1% of volume changes a by 0.33%, b by 0.34% and c by 0.33%, and the angles too.", "The r²SCAN gap changes by +160 meV when squeezed and by −157 meV when stretched, so dE/d ln V is −7.91 eV and dE/dP is 46.3 meV per GPa.", "The least direct gap changes by +166 meV when squeezed and by −163 meV when stretched, so its dE/d ln V is −8.24 eV and its dE/dP is 48.3 meV per GPa."]}, "run_times": {"this_property": ["r²SCAN relaxation in a fixed cell, 7 runs (12 atoms, 7×7×7 k-mesh): from 7 s (1 step) to 11 s (3 steps) on 16 vCPUs (AMD EPYC), summing to 66 s.", "r²SCAN single point with band energies, 3 runs (12 atoms, 84 k-points): from 9 s to 11 s (both of those: bands at 79 k-points) on 4 vCPUs (AMD EPYC), summing to 30 s.", "Together these used 20 vCPU-minutes."]}}